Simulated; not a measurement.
{"formula": "ZnGeO3", "space_group": "Amm2", "property": "band gap under pressure", "method": {"name": "r²SCAN, from cells of slightly less and more volume with the shape and atoms relaxed, at 0 K", "program": "dft", "known_error": "In our tests of r²SCAN on nine mostly stiff crystals without moments, the gap's dE/d ln V was on average 1.0 eV from the measured one and its dE/dP 7 meV per GPa, though a soft crystal's error per GPa can be many times that."}, "notes": ["The remaining notes are on the crystal's structure and ground state.", "The gap of an oxide of Zn, Cd, In or tetravalent Sn in r²SCAN is often half the real one."], "values": {"gap_slope_with_pressure_meV_per_GPa": 23.9, "gap_slope_with_log_volume_eV": -2.09, "least_direct_gap_slope_with_log_volume_eV": -2.09, "hydrostatic_bulk_modulus_GPa": 87.5}, "structure": {"cell": {"a": 3.005, "b": 5.567, "c": 8.483}, "sites": [["Zn", "2a", 0, 0, 0], ["Ge", "2b", 0.5, 0, 0.3674], ["O", "2a", 0, 0, 0.2485], ["O", "4e", 0.5, 0.2358, 0.9731]], "relaxed_in": "r²SCAN", "starting_structure": "a calculated one from the Alexandria database"}, "ground_state": {"method": "r²SCAN", "program": "dft", "energy_above_hull_meV_per_atom": 87, "band_gap_eV": 2.03, "magnetic_order": "none"}, "notes_on_the_results": {"notes": ["With 2% less and more volume (steps of 0.02 in ln V), and the shape and atoms relaxed, the pressure changes by +1.80 and −1.70 GPa, which is a bulk modulus of 87.5 GPa. Each 1% of volume changes a by 0.10%, b by 0.11% and c by 0.79%.", "The r²SCAN gap changes by +41 meV when squeezed and by −42 meV when stretched, so dE/d ln V is −2.09 eV and dE/dP is 23.9 meV per GPa.", "The gap stays direct, so the least direct gap has nearly the same slope.", "The remaining notes are on the crystal's structure and ground state.", "Another structure of this formula, one from the Materials Project in space group R-3, lies 71 meV per atom below the crystal."]}, "run_times": {"this_property": ["r²SCAN relaxation in a fixed cell, 6 runs (5 atoms, 540 k-points): from 14 s (3 steps) to 55 s (5 steps) on 4 vCPUs, summing to 3.2 min.", "r²SCAN single point with band energies, 3 runs (5 atoms, 120 k-points): from 6 s (bands at 72 k-points) to 21 s (bands at 69 k-points) on 4 vCPUs, summing to 34 s.", "Together these used 15 vCPU-minutes."]}}